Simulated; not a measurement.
{"formula": "BaIr2In9", "space_group": "P6/mmm", "property": "electron–phonon coupling and superconductivity", "method": {"name": "Harmonic phonons and their coupling to the electrons by linear response in r²SCAN, without spin–orbit coupling, and then the isotropic Eliashberg equations, with an assumed μ* of 0.13, the conventional value (arXiv:cond-mat/9604124), which we take at the phonons' root mean square energy", "program": "dft", "known_error": "In our tests on 39 superconductors it gave 0.3 to 5.5 times the measured transition temperature, and typically 1.3 times, on 20 its λ was typically 1.5 times the value inferred from experiment, and a few metals that hardly superconduct, or don't, got transitions of up to 12 K."}, "notes": ["The mesh of phonons stands for a supercell 13 Å wide. The electrons' smearing of 0.4 eV, with which the phonons were calculated, can hide a weak charge-density wave. For the sums over the Fermi surface, the phonons and their coupling were interpolated onto a much denser mesh.", "With an eighth of the points on the mesh for the Fermi surface, λ comes out within 1%. The full mesh's density of states is within 3% of the converged one. The phonons' own mesh wasn't refined. At q = (0, 0, 0.5) and q = (0.5, 0, 0.5) in the reciprocal axes of the cell that is given, where a distortion would double the primitive cell, the phonons are merely interpolated, so an instability there could be missed.", "Spin–orbit coupling is left out, which may matter with Ir.", "A transition temperature of zero means that none was found down to 0.1 K."], "values": {"electron_phonon_coupling_lambda": 0.23, "lambda_by_the_element_that_moves": {"Ba": 0.03, "Ir": 0.04, "In": 0.15}, "three_lowest_branches_share_of_lambda_percent": 21, "most_strongly_coupled_share_of_the_zone_that_gives_half_of_lambda_percent": 29, "superconducting_temperature_K": 0.0, "superconducting_temperature_at_other_mu_star_K": {"0.10": 0, "0.16": 0}, "superconducting_temperature_anisotropic_K": 0.0, "sommerfeld_coefficient_with_phonon_enhancement_mJ_per_K2_per_mol_of_formula_units": 5.5, "states_of_both_spins_at_fermi_level_per_eV_per_atom": 0.16, "plasma_energy_eV": 2.8, "root_mean_square_fermi_speed_1e6_m_per_s": 0.69, "coupling_weighted_logarithmic_mean_phonon_energy_meV": 7.8, "coupling_weighted_root_mean_square_phonon_energy_meV": 10, "lambda_times_mean_square_phonon_energy_meV2": 25, "phonon_energy_below_which_half_of_lambda_lies_meV": 8.2, "highest_phonon_energy_meV": 32}, "structure": {"cell": {"a": 8.92, "c": 4.33}, "sites": [["Ba", "1a", 0, 0, 0], ["Ir", "2c", "1/3", "2/3", 0], ["In", "3f", 0.5, 0, 0], ["In", "6m", 0.2075, 0.415, 0.5]], "relaxed_in": "r²SCAN", "starting_structure": "a measured one from the Crystallography Open Database"}, "ground_state": {"method": "r²SCAN", "program": "dft", "energy_above_hull_meV_per_atom": 0, "magnetic_order": "none"}, "run_times": {"this_property": ["r²SCAN single point, 2 runs (12 atoms): 10 s (54 k-points) and 42 s (432 k-points) on 4 vCPUs (Intel Xeon).", "r²SCAN relaxation (12 atoms, 225 k-points, 2 steps): 6 s on 16 vCPUs (AMD EPYC).", "r²SCAN DFPT electron–phonon coupling with its ground state, Boltzmann resistivity and Eliashberg equations (12 atoms, 324 k-points, 12-point q-mesh, 6,144-point fine k- and q-mesh): 23 min on 60 vCPUs (Intel Xeon).", "Together these used 23 vCPU-hours."]}}